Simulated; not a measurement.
{"formula": "LiAgPdF5", "space_group": "C2/c", "property": "effective masses", "method": {"name": "r²SCAN without spin–orbit coupling or phonons, as the bare bands' conductivity masses, averaged over each edge's carriers at 300 K", "program": "The DFT code and BoltzTraP2 26.3.1"}, "notes": ["A carrier's mass is the harmonic mean over directions.", "The distance to the next band is the least at one k-point, among the states within 0.1 eV of the edge.", "The moments are held in their order, which a real crystal may have lost at 300 K. Another order, even of nearly the same energy, can halve or double a heavy mass.", "Values are capped at 50 mₑ. A heavier mass is only rough, and the interpolation's noise can make it far too light.", "Coordinates of k are in the reciprocal axes of the conventional cell.", "The remaining notes are on the crystal's structure and ground state.", "r²SCAN can choose the wrong magnetic order, or give one to a crystal that really has none."], "caution": "Some of these results are doubtful; see the notes after them.", "values": {"electron_mass_mₑ": 11, "electron_masses_by_direction_mₑ": {"along b": 6.5, "at 2° from a": 8.7, "at 2° from the normal to the ab plane": "over 50"}, "electron_density_of_states_mass_mₑ": 12, "effective_density_of_conduction_states_at_300_K_per_cm3": 1e+21, "conduction_bottom_at": "zone-boundary point k = (0, 1, 0)", "distance_to_the_next_conduction_band_of_its_spin_eV": 0.28, "hole_mass_mₑ": 2.7, "hole_masses_by_direction_mₑ": {"along [101]": 0.92, "along b": 40, "at 8° from [10−1]": "over 50"}, "hole_density_of_states_mass_mₑ": 9.3, "effective_density_of_valence_states_at_300_K_per_cm3": 7.1e+20, "valence_top_at": "zone-boundary point k = (0, 1, 0.5)", "distance_to_the_next_valence_band_of_its_spin_eV": 0.36}, "structure": {"cell": {"a": 6.941, "b": 8.996, "c": 7.975, "beta": 114.81}, "sites": [["Li", "4e", 0, 0.0573, 0.25], ["Ag", "4e", 0, 0.4175, 0.25], ["Pd", "4c", 0.25, 0.25, 0], ["F", "4e", 0, 0.674, 0.25], ["F", "8f", 0.0386, 0.1959, 0.0922], ["F", "8f", 0.2431, 0.0513, 0.8933]], "relaxed_in": "r²SCAN", "starting_structure": "a calculated one from the Alexandria database"}, "ground_state": {"method": "r²SCAN", "program": "dft", "energy_above_hull_meV_per_atom": 28, "magnetic_order": "antiferromagnetic"}, "notes_on_the_results": {"notes": ["Electrons, whose edge lies at the zone-boundary point k = (0, 1, 0): 6.48 mₑ along b, 8.66 at 2° from a and 220 at 2° from the normal to the ab plane, with a harmonic mean of 10.9. Their density-of-states mass, with all bands and valleys, is 11.9 mₑ. At the edge's own wavevector, the next band of its spin lies 0.46 eV higher. Among the states within 0.1 eV of the edge, that vertical distance falls to about 0.28 eV.", "Holes, whose edge lies at the zone-boundary point k = (0, 1, 0.5): 0.92 mₑ along [101], 40.5 along b and 80 at 8° from [10−1], with a harmonic mean of 2.68. Their density-of-states mass, with all bands and valleys, is 9.31 mₑ. At the edge's own wavevector, the next band of its spin lies 0.54 eV lower. Among the states within 0.1 eV of the edge, that vertical distance falls to about 0.36 eV.", "The gap of these bands, 0.98 eV, is well under HSE06's, 2.64, so their edges may be other states than the real ones, or have other shapes.", "The remaining notes are on the crystal's structure and ground state.", "Without a U, the gap in r²SCAN of a compound with moments on an open d shell can be several times too narrow."], "on_the_method": {"known_error": "We have no test on magnets or on bands as narrow as its electrons', whose masses depend strongly on the functional, and whose real carriers often hop as small polarons."}}, "run_times": {"this_property": ["r²SCAN single point with band energies, 6 runs (16 atoms, 180 k-points, spin-polarised): from 15 s (bands at 1 k-point) to 2.2 min (bands at 320 k-points) on 16 vCPUs, summing to 5.5 min.", "BoltzTraP2, band interpolation and Boltzmann transport (16 atoms, 12 bands, 661 irreducible k-points): 18 s on 4 vCPUs (AMD EPYC).", "Together these used 90 vCPU-minutes."]}}